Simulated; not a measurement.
{"formula": "La3Cu2Si4", "space_group": "C2/m", "property": "orbital make-up of the electronic states", "method": {"name": "r²SCAN, with Löwdin's projections of the states", "program": "our DFT code", "known_error": "In our tests on 61 crystals, our DFT code and VASP agreed within 0.05 eV on a centre and 1 point on a share nine times in ten, but another choice of orbitals often changes a share by 10 to 60% of itself, and typically moves a centre by 0.1 eV, or by 0.3 for an early metal's d and 0.7 for a metal's p."}, "notes": ["Our DFT code projects the states on free atoms' orbitals, made orthogonal by Löwdin's method, and our own script averages over energy, so counts and shares are approximate.", "A shell's centre is the mean energy of the middle 80% of its filled states, over all its element's atoms, and its marks are the means around their 10% and 90% points. Its count includes its share of the bonds, so a formally empty shell has one too.", "Energies are from the Fermi level, and states are counted down to −12 eV, or −17 for La 5d and Si 3p. A shell may have gaps between its marks, so its centre is a mean and needn't be a level. Weight in a distant band can pull a mark far out, and the centre too.", "Densities of states are of both spins, and are converged to about 5%, except beside narrow peaks and in dips. Those at the Fermi level are averaged over about 0.1 eV, so beside a steep edge they take in its tail.", "The rest of the states lies in shells that aren't named, such as most elements' outer s, or in no orbital, as between the atoms. Most metals' empty p shells aren't projected on, so their neighbours' counts and shares take in part of that weight.", "The d shell of La is wide enough to take in part of the neighbours' states, so its weight in the filled states and at the Fermi level can be too high.", "The f shell of La is empty in the free atom, so its count is mixed in from other states, and its weight in the filled states and at the Fermi level depends much on the projection."], "structure": {"cell": {"a": 11.285, "b": 4.139, "c": 8.352, "beta": 97.56}, "sites": [["La", "2a", 0, 0, 0], ["La", "4i", 0.3378, 0, 0.3332], ["Cu", "4i", 0.3894, 0, 0.7193], ["Si", "4i", 0.0587, 0, 0.3874], ["Si", "4i", 0.2818, 0, 0.94]], "relaxed_in": "r²SCAN", "starting_structure": "a calculated one from the Alexandria database"}, "values": {"filled_shells": {"La 5d": {"electrons_per_atom": 2.2, "centre_eV": -2.25, "lower_mark_eV": -7.3, "upper_mark_eV": -0.3}, "La 4f": {"electrons_per_atom": 0.1, "centre_eV": -1.85, "lower_mark_eV": -5.2, "upper_mark_eV": -0.3}, "Cu 3d": {"electrons_per_atom": 9.7, "centre_eV": -3.44, "lower_mark_eV": -4.0, "upper_mark_eV": -2.5}, "Si 3p": {"electrons_per_atom": 3.1, "centre_eV": -2.67, "lower_mark_eV": -6.2, "upper_mark_eV": -0.8}}, "states_at_the_fermi_level_per_eV_per_atom": 0.48, "mean_states_per_eV_per_atom_in_ranges_from_the_fermi_level": {"−1.5 to 0 eV": 0.61, "−0.3 to 0 eV": 0.42, "0 to 0.3 eV": 0.44, "0 to 1.5 eV": 0.39}, "shares_at_the_fermi_level_percent": {"La 5d": 65, "Si 3p": 16, "Cu 3d": 5, "La 4f": 4, "the rest": 10}, "states_at_the_fermi_level_per_eV_per_atom_of_its_element": {"La 5d": 0.94, "La 4f": 0.057, "Cu 3d": 0.098, "Si 3p": 0.17}}, "ground_state": {"method": "r²SCAN", "program": "our DFT code", "energy_above_hull_meV_per_atom": 0, "magnetic_order": "none"}, "notes_on_the_results": {"notes": ["Within 1.5 eV of the Fermi level the density of states, per eV and atom and averaged over about 0.1 eV, is highest (0.82) at −0.65 eV. Within 1.5 eV of the Fermi level it is lowest (0.18) at +0.85 eV."]}, "run_times": {"this_property": ["Our DFT code, r²SCAN single point with density of states (9 atoms, 405 k-points, 2,312-point k-mesh for the density of states): 52 s on 16 vCPUs (AMD EPYC)."]}}